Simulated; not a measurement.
{"formula": "MnFe3Ir12", "space_group": "P4/mmm", "property": "magnetic ground state among collinear orders", "method": {"name": "r²SCAN", "program": "dft", "known_error": "On metals of V to Ni other than oxides and halides in our tests, it told rightly whether a magnet has a net moment or is an antiferromagnet in 82 of 96, made strong magnets' net moments 14% too large on average, and gave moments to 13 of 22 that have no magnetic order. Its competing phases and elements may have used any of our builds. Put on one zero, their energies agreed within 0.13 meV per atom in nine of ten, but about one magnetic run in fifty ended in another state."}, "notes": ["The moments are spins alone, and a site's is that within a sphere whose radius is about 0.4 of its atom's shortest bond.", "A label such as Fe1 counts that element's sites, in the structure's order.", "The values with spin–orbit coupling rest on a further run, with no atom moved and the spins started along c. All the others leave it out.", "r²SCAN puts the magnetic metals Cr, Fe and Co too low in energy beside many of their compounds, so one that has been made can seem unstable, most of all where that element is among its competing phases.", "Plain r²SCAN's moments in the antiferromagnetic metals that we tested were about right where the measured ones are large, but 1 to 2 μB too high where those are about 2 μB or less. Plain r²SCAN also gives moments, small or large, to many metals that have no magnetic order."], "caution": "Some of these results are doubtful; see the notes after them.", "structure": {"cell": {"a": 3.807, "c": 15.257}, "sites": [["Mn", "1a", 0, 0, 0], ["Fe", "1b", 0, 0, 0.5], ["Fe", "2g", 0, 0, 0.2504], ["Ir", "1c", 0.5, 0.5, 0], ["Ir", "1d", 0.5, 0.5, 0.5], ["Ir", "2h", 0.5, 0.5, 0.2504], ["Ir", "4i", 0, 0.5, 0.1254], ["Ir", "4i", 0, 0.5, 0.3751]], "relaxed_in": "r²SCAN", "starting_structure": "a calculated one from the Alexandria database"}, "values": {"magnetic_order": "antiferromagnetic", "kind_of_order_is_decided_in_this_method": false, "net_moment_μB_per_formula_unit": 0.0, "site_moments_μB": {"Mn": [3.38, -3.38], "Fe1": [3.23, -3.23], "Fe2": [3.23, -3.23], "Ir5": [0.03, -0.03, 0.0]}, "with_spin_orbit": {"sizes_of_spin_moments_μB": {"Mn": 3.39, "Fe": 3.22}}, "without_it_on_the_same_k_points": {"sizes_of_spin_moments_μB": {"Mn": 3.4, "Fe": 3.24}}, "list_of_orders": [{"order": "spins opposed in none of the Mn–Mn pairs at 3.81 Å, all of the Fe1–Fe2 pairs at 3.81 Å and all of the Fe2–Mn pairs at 3.82 Å", "energy_meV_per_magnetic_atom": -92}, {"order": "the ground state's order (spins opposed in half of the Mn–Mn pairs at 3.81 Å, all of the Fe1–Fe2 pairs at 3.81 Å and none of the Fe2–Mn pairs at 3.82 Å)", "energy_meV_per_magnetic_atom": -91}, {"order": "spins opposed in half of the Mn–Mn pairs at 3.81 Å, none of the Fe1–Fe2 pairs at 3.81 Å and none of the Fe2–Mn pairs at 3.82 Å", "energy_meV_per_magnetic_atom": -76}, {"order": "Fe opposed to Mn (spins opposed in none of the Mn–Mn pairs at 3.81 Å, none of the Fe1–Fe2 pairs at 3.81 Å and all of the Fe2–Mn pairs at 3.82 Å)", "energy_meV_per_magnetic_atom": -63}, {"order": "spins opposed in all of the Mn–Mn pairs at 3.81 Å, none of the Fe1–Fe2 pairs at 3.81 Å and none of the Fe2–Mn pairs at 3.82 Å", "energy_meV_per_magnetic_atom": -57}, {"order": "parallel spins", "energy_meV_per_magnetic_atom": 0}]}, "ground_state": {"method": "r²SCAN", "program": "dft", "energy_above_hull_meV_per_atom": 27}, "notes_on_the_results": {"notes": ["By their coarse meshes of k-points, the list's energies can be several meV off.", "The magnetic order is undecided, since the lowest states are too close to rank with confidence. One of them has a net moment of 0.8 μB per formula unit, and the values are for another. Spins are opposed in half of the Fe1–Fe1 pairs at 3.81 Å and in half of the Fe2–Fe2 pairs at 3.81 Å.", "This is the lowest state found from 13 collinear starts. The list's distances and energies, per Mn or Fe atom, are from rougher runs with fewer k-points, on the structure relaxed from parallel spins. With the two compared states relaxed and with the full k-points, this state lies 90 meV per Mn or Fe atom below parallel spins. The order that is lowest in the list ends 1.5 meV per Mn or Fe atom above this one. The list leaves out further states, from −60 up.", "In its magnetic order, a distortion strains the crystal by up to 0.2%, which is averaged out in the structure that is given."]}}